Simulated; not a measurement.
{"formula": "MnAg2Zn4", "space_group": "Cmmm", "property": "plasma frequency and Fermi velocity", "method": {"name": "r²SCAN", "program": "The DFT code and BoltzTraP2 26.3.1", "known_error": "In our tests on 28 metals, its plasma frequencies missed the measured ones by 13% in the median and were mostly too high, most of all in the magnets Fe and FeSn, at 1.7 and 2.6 times the measured."}, "notes": ["BoltzTraP2 interpolated the bands from 2316 irreducible k-points. The sums over the Fermi surface are at 300 K, without spin–orbit coupling. The plasma frequency is Drude's, unscreened. All electrons are taken to have one mean free path λ, which isn't calculated. Correlations that make electrons heavier are left out.", "These are the figures of the magnetic order that is given, and can change much with that order.", "The remaining notes are on the crystal's structure and ground state.", "r²SCAN can give a metal moments that are too large, or that the real one lacks, and can choose the wrong order."], "caution": "The crystal's structure or ground state is in some doubt; see the notes after the results.", "values": {"plasma_frequency_eV": 6.9, "rms_fermi_velocity_1e5_m_per_s": 9.24, "resistivity_times_mean_free_path_1e-16_ohm_m2": 10.8, "lowest_plasma_frequency_eV": 6.71, "highest_plasma_frequency_eV": 7.02, "resistivity_times_mean_free_path_along_best_axis_1e-16_ohm_m2": 10.4, "resistivity_times_mean_free_path_along_worst_axis_1e-16_ohm_m2": 11.3, "spin_polarisation_of_current_percent": 41}, "structure": {"cell": {"a": 2.831, "b": 27.046, "c": 2.794}, "sites": [["Mn", "2a", 0, 0, 0], ["Ag", "4j", 0, 0.2958, 0.5], ["Zn", "4i", 0, 0.133, 0], ["Zn", "4j", 0, 0.4325, 0.5]], "relaxed_in": "r²SCAN", "starting_structure": "a calculated one from the Alexandria database"}, "ground_state": {"method": "r²SCAN", "program": "dft", "energy_above_hull_meV_per_atom": 62, "magnetic_order": "ferromagnetic", "kind_of_order_is_decided_in_this_method": false}, "notes_on_the_results": {"notes": ["The plasma frequency is 7.02 eV along b, 6.96 along a and 6.71 along c, with a root mean square of 6.90.", "The resistivity times λ is 10.4 × 10⁻¹⁶ Ω m² along a, 10.9 along c and 11.3 along b, with a harmonic mean of 10.8.", "The mean plasma frequency is 5.80 eV for the majority spin and 3.74 eV for the minority spin, which add in squares. In these sums the two spins have 0.13 and 0.19 states per eV and atom, with root-mean-square velocities of 12.2 and 6.48 × 10⁵ m/s. With one relaxation time, the current's spin polarisation is 41%, in favour of the majority spin.", "The remaining notes are on the crystal's structure and ground state.", "The magnetic order is undecided, since the lowest states are too close to rank with confidence."]}, "run_times": {"this_property": ["r²SCAN single point with band energies, 12 runs (7 atoms, 1,120 k-points, spin-polarised): from 21 s (bands at 143 k-points) to 63 s (bands at 464 k-points) on 16 vCPUs (Intel Xeon), summing to 7.4 min.", "BoltzTraP2, band interpolation and Boltzmann transport, 4 runs (7 atoms): from 15 s (10 bands, 143 irreducible k-points) to 33 s (11 bands, 2,316 irreducible k-points) on 4 vCPUs (AMD EPYC), summing to 81 s.", "Together these used 2.1 vCPU-hours."]}}